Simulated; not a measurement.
{"formula": "Ag2NiInF7", "space_group": "Imma", "property": "dielectric response", "method": {"name": "r²SCAN+U (U = 2.4 eV on Ni) finite displacements for the vibrations and the Born charges, by forces and Berry phases, and HSE06 perturbation theory for the electronic permittivity, at 0 K, in its magnetic order", "program": "dft", "known_error": "In our tests of this method on magnetic insulators in which HSE06 gave a value, most of them with a U, the electronic permittivity was typically 5% from the measured one (12 crystals, whose mean errors reached 10%), and the static one typically 7% (15, many measured at room temperature, whose mean errors reached 21%)."}, "notes": ["Perturbation theory here doesn't take r²SCAN with spin, so the electronic permittivity is HSE06's, on the same structure.", "The indices and the reflectance, at normal incidence, hold well below the gap and above the vibrations, and the polarisability is by Clausius and Mossotti's relation. A single permittivity is a mean over directions, and the single index and the reflectance follow from the mean electronic permittivity. The principal indices are listed lowest first, and the birefringence is their spread.", "Tensors have x along a and y in the plane of a and b, and a Born tensor is that of the atom at its site's listed position, with a row for each direction of the field. An element's sites are numbered in the structure's order.", "The listed frequencies are harmonic, at Γ and transverse, with each degenerate set given once, and a negative one is imaginary. Stability away from Γ wasn't calculated.", "The remaining notes are on the crystal's structure and ground state.", "In our tests on five chlorides and bromides, the gap in r²SCAN with a U was up to 1.5 eV too narrow. We have tested no fluoride, whose gap may be several eV too narrow.", "r²SCAN+U can choose the wrong magnetic order, or give one to a crystal that really has none."], "caution": "Some of these results are doubtful; see the notes after them.", "values": {"static_permittivity": null, "electronic_permittivity": 2.48, "ionic_permittivity": null, "refractive_index": 1.57, "principal_refractive_indices": [1.564, 1.57, 1.587], "birefringence": 0.023, "reflectance_below_the_gap": 0.05, "electronic_polarisability_Å3_per_formula_unit": 12.2, "static_permittivity_tensor": null, "electronic_permittivity_tensor": [[2.52, 0, 0], [0, 2.47, 0], [0, 0, 2.44]], "born_charges_e": [{"site": "Ag1", "mean": 1.37, "tensor": [[1.44, 0, 0], [0, 1.29, 0.11], [0, 0.13, 1.39]]}, {"site": "Ag2", "mean": 1.35, "tensor": [[1.48, 0, -0.12], [0, 1.41, 0], [-0.13, 0, 1.17]]}, {"site": "Ni", "mean": 2.18, "tensor": [[2.14, 0, 0.02], [0, 2.16, 0], [-0.04, 0, 2.25]]}, {"site": "In", "mean": 3.2, "tensor": [[3.31, 0, 0], [0, 3.2, -0.23], [0, -0.22, 3.09]]}, {"site": "F1", "mean": -1.15, "tensor": [[-1.66, 0, 0], [0, -0.94, 0], [0, 0, -0.85]]}, {"site": "F2", "mean": -1.17, "tensor": [[-1.03, 0, 0], [0, -1.14, 0.13], [0, 0.14, -1.35]]}, {"site": "F3", "mean": -1.15, "tensor": [[-1.17, -0.22, -0.12], [-0.22, -1.21, -0.28], [-0.12, -0.27, -1.09]]}], "infrared_active_frequencies_cm-1": [-12, -7, 14, 38, 54, 58, 62, 65, 91, 100, 106, 120, 123, 141, 143, 161, 171, 181, 194, 218, 229, 237, 240, 266, 298, 302, 331, 347, 412, 420, 477, 483, 483, 517], "permittivity_that_each_adds": null, "other_optical_frequencies_cm-1": [25, 51, 62, 86, 101, 119, 142, 150, 152, 154, 172, 179, 185, 202, 203, 206, 266, 267, 288, 290, 326, 368, 391, 399, 408, 500, 516, 537, 541], "highest_polar_longitudinal_frequency_cm-1": 546}, "structure": {"cell": {"a": 7.505, "b": 10.6, "c": 7.796}, "sites": [["Ag", "4a", 0, 0, 0], ["Ag", "4c", 0.25, 0.25, 0.25], ["Ni", "4d", 0.25, 0.25, 0.75], ["In", "4b", 0, 0, 0.5], ["F", "4e", 0, 0.25, 0.8262], ["F", "8h", 0, 0.1007, 0.2687], ["F", "16j", 0.2072, 0.1189, 0.5683]], "relaxed_in": "r²SCAN+U (U = 2.4 eV on Ni)", "starting_structure": "a calculated one from the Materials Project"}, "ground_state": {"method": "r²SCAN+U", "program": "dft", "energy_above_hull_meV_per_atom": 12, "magnetic_order": "antiferromagnetic"}, "notes_on_the_results": {"notes": ["The static permittivity is too unsure to count as a result. A polar vibration, at 12i cm⁻¹, is too near zero to tell whether the crystal would distort, since for such a vibration a real frequency under 20 cm⁻¹ can't be told from an imaginary one. From the electrons and the real vibrations alone, the static permittivity would be 6.31 along a, 26.5 along b and 10.5 along c, with a mean of 14.4. That leaves out a polar vibration that came out imaginary or at zero, so a real crystal's value may be far higher for a field along that vibration's dipole.", "The lowest optical vibration's kinetic energy is 90% Ag, and the highest one's 100% F.", "By site, the lowest vibration's kinetic energy is 60% Ag2 and 30% Ag1.", "The structure's symmetry forbids piezoelectricity.", "For comparison, the crystal was relaxed again and calculated wholly in PBEsol, with a U of 6.2 eV on Ni. Its volume there is 0.2% smaller. Its gap on the k-mesh is then 1.09 eV. That gives a mean electronic permittivity of 2.91 and no firm static one, with the lowest vibration at 19i cm⁻¹. That relaxation, and any run in PBEsol with phonons or Berry phases, count in this record's times, but not in its values."]}, "run_times": {"this_property": ["r²SCAN+U finite-difference Γ-point phonons with their ground state (22 atoms, 48 k-points, spin-polarised): 9.8 min on 16 vCPUs (AMD EPYC).", "r²SCAN+U single point with Berry-phase polarisation, 22 runs (22 atoms, 4×4×4 k-mesh, spin-polarised): 16 to 42 s each on 16 vCPUs, summing to 12 min.", "HSE06 single point (22 atoms, 16 k-points, spin-polarised): 45 s on 16 vCPUs (AMD EPYC).", "HSE06 DFPT permittivity and Born charges with their ground state (22 atoms, 16 k-points, further k-points of its own for the field's response, spin-polarised): 6.1 min on 32 vCPUs (AMD EPYC).", "PBEsol+U single point (22 atoms, 3×3×3 k-mesh, spin-polarised): 20 s on 4 vCPUs (AMD EPYC).", "PBEsol+U single point (22 atoms, 5×5×5 k-mesh, spin-polarised): 18 s on 16 vCPUs (AMD EPYC).", "PBEsol+U relaxation (22 atoms, 3×3×3 k-mesh, spin-polarised, 5 steps): 16 s on 16 vCPUs (AMD EPYC).", "PBEsol+U single point with band energies, 2 runs (22 atoms, 5×5×5 k-mesh, spin-polarised): 19 s (bands at 15 k-points) and 28 s (bands at 78 k-points) on 16 vCPUs.", "PBEsol+U DFPT Γ-point phonons, permittivity and Born charges with their ground state (22 atoms, 72 k-points, further k-points of its own for the field's response, spin-polarised): 5.8 min on 16 vCPUs (AMD EPYC).", "Together these used 11 vCPU-hours."]}}